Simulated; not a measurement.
{"formula": "Ca6RhSb2", "space_group": "P-62m", "property": "magnetic moments under pressure", "method": {"name": "r²SCAN+rVV10, from cells of slightly less and more volume with the shape and atoms relaxed, at 0 K", "program": "dft", "known_error": "In our tests of r²SCAN on three strongly magnetic metals, the net moment's fall with pressure was within 12% of the measured one in two of them, but three times too small in YFe₂, and in 29 crystals whose d ln m/d ln V was 1 or more, another meta-GGA found no magnetic order in half, and typically differed by a factor of two in the rest."}, "notes": ["The values leave out spin–orbit coupling.", "The remaining notes are on the crystal's structure and ground state.", "r²SCAN+rVV10 can give a metal moments that are too large, or that the real one lacks, and can choose the wrong order."], "values": {"log_moment_slope_with_log_volume": 0.43, "hydrostatic_bulk_modulus_GPa": 41.9}, "structure": {"cell": {"a": 8.207, "c": 4.481}, "sites": [["Ca", "3f", 0.406, 0, 0], ["Ca", "3g", 0.7589, 0, 0.5], ["Rh", "1a", 0, 0, 0], ["Sb", "2d", "1/3", "2/3", 0.5]], "relaxed_in": "r²SCAN+rVV10", "starting_structure": "a calculated one from the Alexandria database"}, "ground_state": {"method": "r²SCAN+rVV10", "program": "dft", "energy_above_hull_meV_per_atom": 38, "magnetic_order": "ferromagnetic"}, "notes_on_the_results": {"notes": ["With 2% less and more volume (steps of 0.02 in ln V), and the shape and atoms relaxed, in the same magnetic order, the pressure changes by +0.87 and −0.80 GPa, which is a bulk modulus of 41.9 GPa. Each 1% of volume changes a by 0.31% and c by 0.37%.", "The integral of the spin density's size, which is 0.24 μB per atom, changes by −0.89% when squeezed and by +0.84% when stretched, so d ln m/d ln V is 0.43. The net moment changes by −0.003 and +0.002 μB per formula unit."]}, "run_times": {"this_property": ["r²SCAN+rVV10 relaxation in a fixed cell, 5 runs (9 atoms, 396 k-points, spin-polarised): from 18 s (1 step) to 70 s (2 steps) on 16 vCPUs, summing to 3.6 min."]}}